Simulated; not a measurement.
{"formula": "InVSe3", "space_group": "P2_1/m", "property": "magnetic ground state among collinear orders", "method": {"name": "r²SCAN", "program": "dft", "known_error": "On insulators without a U in our tests, it told rightly whether a magnet has a net moment or is an antiferromagnet in 124 of 135, missed measured ordered moments by 0.4 μB on average, and gave an order to 9 of 22 that really have none. Its competing phases and elements may have used one too. Put on one zero, their energies agreed within 0.13 meV per atom in nine of ten, but about one magnetic run in fifty ended in another state."}, "notes": ["The moments are spins alone, and a site's is that within a sphere whose radius is about 0.4 of its atom's shortest bond.", "A label such as Se2 counts that element's sites, in the structure's order."], "caution": "Some of these results are doubtful; see the notes after them.", "values": {"magnetic_order": "antiferromagnetic", "kind_of_order_is_decided_in_this_method": true, "net_moment_μB_per_formula_unit": 0.0, "site_moments_μB": {"V": [1.85, -1.85], "Se2": [0.05, -0.05], "Se3": [0.13, -0.13]}, "list_of_orders": [{"order": "the ground state's order (spins opposed in none of the V–V pairs at 3.20 Å, all at 6.73 Å and all at 7.08 Å)", "energy_meV_per_magnetic_atom": -1.8}, {"order": "spins opposed in none of the V–V pairs at 3.20 Å, none at 6.73 Å and all at 7.08 Å", "energy_meV_per_magnetic_atom": -0.3}, {"order": "parallel spins", "energy_meV_per_magnetic_atom": 0}, {"order": "spins opposed in none of the V–V pairs at 3.20 Å, all at 6.73 Å and none at 7.08 Å", "energy_meV_per_magnetic_atom": 0.3}, {"order": "spins opposed in all of the V–V pairs at 3.20 Å, none at 6.73 Å and all at 7.08 Å", "energy_meV_per_magnetic_atom": 252}]}, "structure": {"cell": {"a": 6.89, "b": 3.898, "c": 9.008, "beta": 94.38}, "sites": [["In", "2e", 0.1764, 0.25, 0.3993], ["V", "2e", 0.4213, 0.25, 0.8682], ["Se", "2e", 0.0687, 0.25, 0.6803], ["Se", "2e", 0.5203, 0.25, 0.3194], ["Se", "2e", 0.7379, 0.25, 0.9958]], "relaxed_in": "r²SCAN", "starting_structure": "a calculated one from the Alexandria database"}, "ground_state": {"method": "r²SCAN", "program": "dft", "energy_above_hull_meV_per_atom": 54}, "notes_on_the_results": {"notes": ["By their coarse meshes of k-points, the list's energies can be several meV off.", "Spins are parallel out to 6.37 Å, and opposed in all of the V–V pairs at 6.73 Å and in all at 6.89 Å. The spins form (101) layers 2.2 to 3.0 Å apart, two up and two down.", "This is the lowest state found from 12 collinear starts. The list's distances and energies, per V, are from rougher runs with fewer k-points, on the structure relaxed from parallel spins. With the full k-points, and relaxed only where that promised a gain, this state lies 1.7 meV per V below parallel spins. Relaxing this order promised next to no gain, so its structure is the one to which the parallel start relaxed. The list leaves out further states, from +112 up. In the list, the state at 0 is a metal.", "Without a U, the gap in r²SCAN of a compound with moments on an open d shell can be several times too narrow."]}}